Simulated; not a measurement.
{"formula": "GeTe", "space_group": "R3m", "property": "a calculation that gave no result", "of": {"calculation": "a search for hops corrected by DFT", "settings": {"ion": "Ge", "by": "interstitial", "directions": 1}}, "method": {"name": "a search for hops corrected by DFT, for the crystal as relaxed in r²SCAN+rVV10", "program": "UPET 0.3.1, and the DFT code"}, "notes": ["The remaining notes are on the crystal's structure and ground state.", "A real form can lie above another if it is made at high pressure or temperature. DFT can also misrank two forms, as r²SCAN puts rutile above anatase, and hcp Co above bcc.", "Without spin–orbit coupling, a narrow gap in r²SCAN+rVV10 of a compound of Sb, Te, Hg or Tl can be too wide as well as too narrow."], "caution": "The crystal's structure or ground state is in some doubt; see the notes after the results.", "structure": {"cell": {"a": 4.172, "c": 10.811}, "sites": [["Ge", "3a", 0, 0, 0], ["Te", "3a", 0, 0, 0.4677]], "relaxed_in": "r²SCAN+rVV10", "starting_structure": "a calculated one from the Materials Project"}, "ground_state": {"method": "r²SCAN+rVV10", "program": "dft", "energy_above_hull_meV_per_atom": 24, "magnetic_order": "none"}, "notes_on_the_results": {"notes": ["No barrier is given for interstitial Ge, since DFT didn't settle the saddle in 10 steps from the learned potential's structure. The search ran in the learned potential PET-OMat, in a supercell of 50 atoms that repeats every 10.8 Å, with the crystal's lattice held. The interstitial is made by adding Ge²⁺, against a uniform background charge. Ge has covalent bonds here, so a real interstitial may take a lower charge. As the potential relaxes it in this supercell, without DFT, the interstitial can rest in several forms. Form A is at (0.00, 0.00, 0.29), with 1 Te at 2.64 Å and 3 Ge at 2.70 Å. Form B, which is 0.11 eV higher, is at (0.00, 0.00, 0.19), with 3 Te at 2.83 Å and 4 Ge at 2.63 to 2.93 Å. Form C, which is 0.17 eV higher, is at (0.33, 0.67, 0.28), with 1 Te at 2.54 Å and 3 Ge at 2.55 Å (1 atom of Te has moved 1.0 Å). Form D, which is 0.20 eV higher, is at (0.53, 0.27, 0.00), with 3 Te at 2.73 to 2.91 Å and 3 Ge at 2.54 to 2.73 Å. In r²SCAN+rVV10, form B is the lowest, and form A is as low and form D is 0.40 eV higher. Energies are counted from the interstitial's lowest form, and the potential's values, in the same supercell, are in brackets. Those, and the lengths of the hops, come from structures that the potential relaxed and DFT didn't. The interstitial's hop calculated in r²SCAN+rVV10 is one from form A to form C, in which 2 atoms move together, by 2.47 and 2.44 Å, with its saddle at 0.72 eV (0.38). DFT's steps broke off before they had settled the saddle at 0.72 eV, so that energy is only the last step's, and is no result. The potential's own energies, on structures that it relaxed and DFT didn't, give 0.38 eV in this supercell. Taken as they stand, DFT's give a path in the ab plane at 0.72 eV. That figure comes from a run that broke down, so it is no result. Within one search, any second potential only recalculates the energies, with no atom moved, and its figures aren't given here.", "The remaining notes are on the crystal's structure and ground state.", "The crystal lies 24 meV per atom above another structure of this formula, one from Alexandria in space group R-3m, whose strongest bonds, judged by their lengths, form layers."]}, "run_times": {"this_calculation": ["The learned potential PET-MAD, relaxations and nudged elastic bands for an interstitial's hops (51 atoms, at least 11 paths, minima and saddles relaxed again with 251 atoms): 22 min on 16 vCPUs (AMD EPYC).", "The learned potential PET-OMat, relaxations and nudged elastic bands for an interstitial's hops (51 atoms, at least 33 paths, minima and saddles relaxed again with 251 atoms): 18 min on 16 vCPUs (AMD EPYC).", "The learned potential PET-OMat, finite-difference Hessian to precondition DFT's steps, 4 runs (51 atoms): 25 to 26 s each on 4 vCPUs, summing to 1.7 min.", "r²SCAN+rVV10 single point, 13 runs (51 atoms, 4 k-points, charged cell): 3.3 to 6.6 min each on 4 vCPUs (Intel Xeon), summing to 65 min.", "r²SCAN+rVV10 single point, 15 runs (51 atoms, 4 k-points, charged cell): 53 to 96 s each on 16 vCPUs, summing to 19 min.", "Together these used 20 vCPU-hours."]}}